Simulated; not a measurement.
{"formula": "CsFePO4·6H2O", "space_group": "Imm2", "property": "phonon spectrum", "method": {"name": "harmonic phonons by finite displacements in r²SCAN+U", "program": "Our DFT code for the forces and phonopy 4.13 for the dynamical matrices, with our own scripts for the force constants, their interpolation and the sums", "known_error": "In our tests of r²SCAN, 11 of 136 crystals with a measured structure had an imaginary mode, and in 7 crystals whose lowest mode was at 20i to 73i cm⁻¹, VASP's lay within 9 cm⁻¹ of it. Those tests had phonopy's usual interpolation, and not this one, which hasn't been tested against measurement. It's least sure for the softest sound waves, which it can make too stiff or too soft, above all in layers, chains or molecules."}, "notes": ["The force constants are from frozen waves at 5 distinct wavevectors, on a superlattice that is at least 13 Å across.", "The LO–TO splitting is from Born charges and ε∞ found by perturbation theory in our DFT code with PBEsol+U, on the crystal as relaxed in PBEsol+U, with a U of 3.5 eV on Fe, so the longitudinal modes and the highest frequency are less sure than the rest.", "The optical frequencies at Γ are without the shift of the longitudinal modes.", "The zone's boundary is listed only where a wave doubles the cell.", "A negative frequency is an imaginary one.", "Wavevectors q are in the reciprocal axes of the conventional cell.", "The remaining notes are on the crystal's structure and ground state.", "In our tests on oxides, the gap in r²SCAN with a U missed measured ones by 0.5 eV on average, and was about as often too wide as too narrow.", "r²SCAN+U can choose the wrong magnetic order, or give one to a crystal that really has none.", "With a U, an order of the d orbitals can distort a crystal far more than it really does."], "caution": "Some of these results are doubtful; see the notes after them.", "values": {"has_imaginary_modes": true, "most_imaginary_frequency_cm-1": -83, "most_imaginary_at": "q = (1/2, 0, 1/2)", "highest_frequency_cm-1": 3392, "optical_frequencies_at_gamma_cm-1": [-78, -33, 20, 34, 47, 51, 86, 89, 100, 103, 112, 127, 150, 172, 175, 240, 268, 269, 283, 288, 301, 304, 305, 363, 382, 392, 409, 454, 466, 545, 560, 564, 677, 701, 710, 769, 772, 801, 807, 821, 831, 844, 861, 879, 901, 906, 916, 924, 941, 956, 980, 989, 991, 992, 1562, 1599, 1625, 1632, 1654, 1708, 3063, 3090, 3109, 3124, 3138, 3150, 3151, 3161, 3218, 3237, 3258, 3316], "highest_longitudinal_frequency_at_gamma_cm-1": 3339, "frequencies_at_zone_boundary_cm-1": {"q = (1/2, 0, 1/2)": [-83, -32, 4, 26, 34, 42, 43, 51, 82, 87, 113, 116, 132, 150, 157, 178, 179, 186, 220, 227, 275, 282, 289, 295, 309, 332, 382, 390, 402, 404, 445, 456, 556, 562, 568, 684, 700, 711, 778, 784, 798, 812, 824, 824, 854, 878, 889, 894, 897, 916, 928, 938, 946, 972, 994, 995, 1049, 1566, 1609, 1616, 1640, 1661, 1688, 3064, 3087, 3114, 3132, 3144, 3152, 3159, 3199, 3230, 3237, 3252, 3373], "q = (0, 0, 1)": [-80, -64, -46, -13, 15, 41, 45, 49, 56, 107, 114, 115, 143, 152, 178, 178, 184, 198, 205, 239, 245, 286, 292, 296, 325, 350, 362, 395, 401, 408, 429, 472, 548, 560, 581, 680, 692, 728, 735, 753, 798, 829, 839, 856, 871, 874, 885, 888, 894, 910, 920, 928, 951, 991, 997, 1004, 1035, 1575, 1600, 1628, 1633, 1665, 1681, 3061, 3093, 3111, 3140, 3153, 3154, 3160, 3203, 3218, 3220, 3256, 3388], "q = (1/2, 1/2, 0)": [-76, -33, 18, 30, 35, 41, 49, 52, 94, 118, 124, 140, 142, 163, 172, 184, 189, 196, 206, 242, 243, 277, 282, 292, 292, 352, 368, 396, 398, 409, 432, 468, 554, 561, 576, 678, 714, 721, 770, 773, 790, 828, 829, 849, 852, 859, 872, 898, 899, 919, 933, 940, 941, 978, 1000, 1001, 1019, 1565, 1622, 1630, 1636, 1642, 1683, 3095, 3100, 3110, 3115, 3149, 3158, 3162, 3182, 3226, 3239, 3241, 3392], "q = (0, 1/2, 1/2)": [-72, -58, -15, 24, 27, 34, 46, 50, 97, 98, 118, 124, 134, 146, 171, 175, 190, 195, 223, 227, 264, 282, 283, 297, 305, 324, 377, 387, 395, 408, 454, 455, 548, 561, 582, 669, 699, 723, 754, 786, 806, 819, 836, 840, 852, 858, 876, 888, 899, 912, 934, 936, 965, 977, 986, 992, 1042, 1567, 1614, 1619, 1638, 1655, 1689, 3090, 3091, 3105, 3138, 3138, 3149, 3160, 3218, 3218, 3229, 3247, 3382]}, "dispersion_cm-1": {"(ζ, 0, 0)": {"ζ = 0": [-78, -29, 0, 0, 0, 20, 34, 47, 61, 86, 89, 100, 103, 112, 127, 150, 175, 187, 240, 268, 270, 283, 288, 304, 305, 329, 363, 382, 400, 409, 454, 466, 549, 560, 564, 677, 701, 710, 772, 801, 807, 807, 821, 831, 844, 862, 879, 901, 906, 916, 924, 943, 956, 980, 991, 992, 1039, 1562, 1599, 1625, 1633, 1654, 1708, 3063, 3090, 3111, 3124, 3138, 3150, 3151, 3183, 3237, 3258, 3307, 3316], "ζ = 1/2*": [-82, -37, -17, 22, 32, 43, 46, 61, 78, 101, 108, 134, 136, 146, 148, 166, 177, 190, 227, 231, 248, 283, 293, 305, 319, 334, 374, 388, 399, 408, 446, 456, 552, 563, 570, 684, 698, 720, 765, 783, 797, 813, 829, 831, 853, 878, 890, 890, 907, 915, 927, 934, 943, 975, 993, 1005, 1038, 1566, 1609, 1616, 1643, 1655, 1689, 3064, 3087, 3115, 3132, 3144, 3152, 3159, 3193, 3231, 3241, 3252, 3372], "ζ = 7/12*": [-83, -42, -20, 23, 33, 44, 45, 63, 82, 98, 110, 139, 143, 148, 155, 165, 177, 189, 229, 230, 242, 278, 292, 303, 328, 337, 377, 382, 400, 409, 443, 457, 550, 563, 574, 685, 697, 722, 759, 775, 796, 817, 833, 834, 856, 879, 887, 889, 908, 918, 921, 935, 938, 980, 995, 1006, 1036, 1568, 1608, 1618, 1643, 1657, 1686, 3064, 3088, 3114, 3136, 3144, 3154, 3159, 3196, 3229, 3234, 3252, 3377], "ζ = 1": [-80, -64, -46, -13, 15, 41, 45, 49, 56, 107, 114, 115, 143, 152, 178, 178, 184, 198, 205, 239, 245, 286, 292, 296, 325, 350, 362, 395, 401, 408, 429, 472, 548, 560, 581, 680, 692, 728, 735, 753, 798, 829, 839, 856, 871, 874, 885, 888, 894, 910, 920, 928, 951, 991, 997, 1004, 1035, 1575, 1600, 1628, 1633, 1665, 1681, 3061, 3093, 3111, 3140, 3153, 3154, 3160, 3203, 3218, 3220, 3256, 3388]}, "(0, ζ, 0)": {"ζ = 0": [-78, -33, 0, 0, 0, 20, 45, 47, 51, 86, 90, 100, 103, 112, 127, 161, 172, 175, 240, 268, 269, 284, 288, 301, 305, 347, 369, 382, 392, 409, 454, 466, 545, 560, 573, 677, 701, 714, 769, 772, 801, 809, 821, 844, 845, 861, 879, 901, 915, 916, 924, 941, 964, 980, 989, 992, 1028, 1562, 1599, 1625, 1632, 1654, 1708, 3063, 3109, 3120, 3124, 3138, 3150, 3161, 3198, 3218, 3237, 3316, 3327], "ζ = 1/2*": [-72, -54, -21, 28, 30, 33, 49, 63, 88, 98, 115, 141, 144, 147, 163, 171, 173, 199, 228, 235, 242, 278, 289, 304, 308, 327, 374, 385, 399, 408, 453, 456, 548, 554, 587, 669, 705, 725, 753, 774, 804, 820, 834, 853, 855, 855, 876, 886, 899, 918, 929, 931, 965, 979, 986, 1001, 1032, 1567, 1614, 1619, 1641, 1651, 1690, 3090, 3092, 3108, 3137, 3139, 3151, 3160, 3206, 3218, 3234, 3251, 3381], "ζ = 1": [-80, -64, -46, -13, 15, 41, 45, 49, 56, 107, 114, 115, 143, 152, 178, 178, 184, 198, 205, 239, 245, 286, 292, 296, 325, 350, 362, 395, 401, 408, 429, 472, 548, 560, 581, 680, 692, 728, 735, 753, 798, 829, 839, 856, 871, 874, 885, 888, 894, 910, 920, 928, 951, 991, 997, 1004, 1035, 1575, 1600, 1628, 1633, 1665, 1681, 3061, 3093, 3111, 3140, 3153, 3154, 3160, 3203, 3218, 3220, 3256, 3388]}, "(0, 0, ζ)": {"ζ = 0": [-78, -33, 0, 0, 0, 20, 34, 51, 57, 86, 89, 100, 103, 112, 127, 150, 172, 184, 240, 268, 269, 283, 290, 301, 304, 344, 363, 385, 392, 410, 454, 467, 545, 564, 568, 677, 701, 710, 769, 772, 801, 807, 831, 839, 844, 861, 879, 906, 913, 916, 924, 941, 956, 980, 989, 991, 1038, 1562, 1599, 1625, 1632, 1654, 1708, 3063, 3090, 3109, 3131, 3138, 3151, 3161, 3203, 3218, 3258, 3285, 3339], "ζ = 1/2*": [-79, -55, 10, 14, 19, 40, 45, 47, 78, 86, 103, 109, 131, 136, 149, 152, 174, 186, 214, 260, 265, 293, 297, 299, 313, 330, 376, 381, 400, 405, 444, 469, 546, 561, 574, 678, 692, 718, 756, 761, 806, 821, 827, 848, 856, 866, 882, 896, 901, 918, 927, 930, 951, 986, 994, 999, 1036, 1568, 1600, 1627, 1632, 1658, 1697, 3062, 3092, 3110, 3139, 3140, 3152, 3161, 3203, 3219, 3248, 3257, 3369], "ζ = 1": [-80, -64, -46, -13, 15, 41, 45, 49, 56, 107, 114, 115, 143, 152, 178, 178, 184, 198, 205, 239, 245, 286, 292, 296, 325, 350, 362, 395, 401, 408, 429, 472, 548, 560, 581, 680, 692, 728, 735, 753, 798, 829, 839, 856, 871, 874, 885, 888, 894, 910, 920, 928, 951, 991, 997, 1004, 1035, 1575, 1600, 1628, 1633, 1665, 1681, 3061, 3093, 3111, 3140, 3153, 3154, 3160, 3203, 3218, 3220, 3256, 3388]}}, "density_of_states": {"bin_width_cm-1": 200, "percent_of_modes": [21, 14, 8, 7, 20, 2, 0, 1, 7, 0, 0, 0, 0, 0, 0, 10, 6], "percent_imaginary": 3.0}, "mean_frequency_cm-1": null, "zero_point_energy_meV_per_atom": null, "vibrational_entropy_J_per_K_mol_atoms": null, "isochoric_heat_capacity_J_per_K_mol_atoms": null}, "structure": {"cell": {"a": 6.942, "b": 7.243, "c": 10.116}, "sites": [["Cs", "2a", 0, 0, 0], ["Fe", "2b", 0, 0.5, 0.2661], ["H", "4c", 0.3834, 0, 0.4954], ["H", "4d", 0, 0.3842, 0.5258], ["H", "8e", 0.1732, 0.1992, 0.6993], ["H", "8e", 0.215, 0.1833, 0.3159], ["P", "2a", 0, 0, 0.4976], ["O", "2b", 0, 0.5, 0.0518], ["O", "2b", 0, 0.5, 0.4739], ["O", "4c", 0.1814, 0, 0.4088], ["O", "4d", 0, 0.174, 0.5862], ["O", "8e", 0.2268, 0.3032, 0.269]], "relaxed_in": "r²SCAN+U (U = 2.5 eV on Fe)", "starting_structure": "a calculated one from the Materials Project"}, "ground_state": {"method": "r²SCAN+U", "program": "our DFT code", "energy_above_hull_meV_per_atom": 0, "magnetic_order": "ferromagnetic", "kind_of_order_is_decided_in_this_method": false}, "notes_on_the_results": {"notes": ["For the interpolation, each force constant, apart from the dipoles' part, which is summed by Ewald's method, is shared among its pair's periodic images, with weights that fall as the seventh power of their distance, and the shares are then adjusted to meet Born and Huang's conditions of rotational invariance and zero stress. That leaves the modes at the superlattice's own wavevectors as they were calculated.", "There are imaginary modes at 5 of the 5 wavevectors that were calculated. The lowest calculated mode is 83i cm⁻¹ at q = (1/2, 0, 1/2). It has 96% of its kinetic energy on O, and moves the atoms mostly along b. O moves furthest. So the crystal would distort at 0 K, unless zero-point motion prevents it. Heat can make such a structure stable, which harmonic phonons can't show.", "The sums over the modes don't count as values, since they need every mode to be real. With every imaginary mode, which is 3.0% of all, taken as a real one of the same size, the sums over the zone give a mean frequency of 1002 cm⁻¹, a zero-point energy of 186.3 meV per atom, and at 298 K an entropy of 16.0 and a heat capacity of 12.3 J/(K·mol of atoms). The lowest gap in the spectrum runs from 410 to 429 cm⁻¹.", "The forces are those of its calculated ferromagnetic order at 0 K.", "Its d or f orbitals are ordered, and how its modes split depends on which of their states the search found.", "The dispersion's lines are in the reciprocal axes of the conventional cell, and run from Γ up to the wave that doubles the primitive cell. A point with * is interpolated, which is least sure for the lowest branches, and can make a real mode imaginary, or an imaginary one real. At ζ = 0 the longitudinal modes have their shift for that direction.", "The remaining notes are on the crystal's structure and ground state.", "The crystal's relaxation began in space group F-43m with 25 atoms in the primitive cell, and didn't keep that symmetry.", "The lowest calculated mixture of competing phases rests on the fitted energy of Fe, with which that metal's compounds are usually off by 0.1 eV for each of its atoms, and seldom by over 0.3. Alloys and other metal-rich compounds of Fe are left out in r²SCAN+U, and one of them might lower the mixture.", "The magnetic order is undecided, since the lowest states are too close to rank with confidence."]}, "run_times": {"this_property": ["Our DFT code, r²SCAN+U single point (25 atoms, 4×4×4 k-mesh, spin-polarised): 46 s on 4 vCPUs (AMD EPYC).", "Our DFT code, r²SCAN+U single point, 191 runs (spin-polarised): from 18 s (25 atoms, 4×4×4 k-mesh) to 2.5 min (50 atoms, 32 k-points) on 16 vCPUs, summing to 2.6 h.", "Our DFT code, PBEsol+U single point, 2 runs (25 atoms, 48 k-points, spin-polarised): 21 to 23 s each on 4 vCPUs (AMD EPYC).", "Our DFT code, PBEsol+U search for the lowest filling of the orbitals (25 atoms, 16 k-points, spin-polarised, light settings): 19 s on 4 vCPUs (AMD EPYC).", "Our DFT code, PBEsol+U relaxation, 2 runs (25 atoms, spin-polarised): 12 s (144 k-points, 2 steps) and 18 s (48 k-points, 8 steps) on 16 vCPUs (AMD EPYC).", "Our DFT code, PBEsol+U single point with band energies, 2 runs (25 atoms, 144 k-points, spin-polarised): 12 s (bands at 16 k-points) and 22 s (bands at 57 k-points) on 16 vCPUs (AMD EPYC).", "Our DFT code, PBEsol+U DFPT permittivity and Born charges with their ground state (25 atoms, 48 k-points, spin-polarised): 1.8 min on 16 vCPUs (AMD EPYC).", "phonopy, phonon spectrum and thermal properties from given force constants (25 atoms): 10 s on 4 vCPUs (AMD EPYC).", "phonopy, phonon spectrum and thermal properties from given force constants (25 atoms): 58 s on 1 vCPU (Intel Xeon).", "phonopy, phonon density of states from given force constants (25 atoms): 20 s on 1 vCPU (Intel Xeon).", "phonopy, phonon dispersion from given force constants (25 atoms): 1 s on 1 vCPU (Intel Xeon).", "Together these used 43 vCPU-hours."]}}